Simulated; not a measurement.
{"formula": "C8H5F2N3S", "space_group": "P2_1/c", "property": "effective masses", "method": {"name": "r²SCAN+rVV10 without spin–orbit coupling or phonons, as the bare bands' conductivity masses, averaged over each edge's carriers at 300 K", "program": "The DFT code and BoltzTraP2 26.3.1"}, "notes": ["A carrier's mass is the harmonic mean over directions.", "The distance to the next band is the least at one k-point, among the states within 0.1 eV of the edge.", "A density-of-states mass gives the effective density of states at 300 K, and can lie under the conductivity mass where a band isn't parabolic.", "Values are capped at 50 mₑ. A heavier mass is only rough, and the interpolation's noise can make it far too light.", "The remaining notes are on the crystal's structure and ground state.", "In a crystal of molecules, the gap in r²SCAN+rVV10 was typically 35 to 45% narrower than by G₀W₀ in our tests."], "caution": "The crystal's structure or ground state is in some doubt; see the notes after the results.", "structure": {"cell": {"a": 8.444, "b": 8.788, "c": 10.799, "beta": 96.93}, "sites": [["C", "4e", 0.0783, 0.2162, 0.1537], ["C", "4e", 0.1063, 0.1564, 0.5834], ["C", "4e", 0.1368, 0.077, 0.1214], ["C", "4e", 0.1892, 0.1699, 0.4804], ["C", "4e", 0.2254, 0.0564, 0.0208], ["C", "4e", 0.2453, 0.1886, 0.9519], ["C", "4e", 0.292, 0.5895, 0.4901], ["C", "4e", 0.3904, 0.6839, 0.9008], ["H", "4e", 0.0129, 0.2236, 0.2336], ["H", "4e", 0.0641, 0.046, 0.6096], ["H", "4e", 0.2136, 0.0733, 0.4236], ["H", "4e", 0.4379, 0.591, 0.7391], ["H", "4e", 0.5038, 0.0166, 0.3752], ["N", "4e", 0.3312, 0.6968, 0.5717], ["N", "4e", 0.3868, 0.6749, 0.023], ["N", "4e", 0.4404, 0.5723, 0.8317], ["S", "4e", 0.3243, 0.6413, 0.3385], ["F", "4e", 0.1036, 0.5447, 0.6892], ["F", "4e", 0.3249, 0.1762, 0.8517]], "relaxed_in": "r²SCAN+rVV10", "starting_structure": "a measured one from the Crystallography Open Database"}, "values": {"electron_mass_mₑ": 6.0, "electron_masses_by_direction_mₑ": {"along a": 2.5, "normal to the ab plane": 16, "along b": 21}, "electron_density_of_states_mass_mₑ": 7.9, "effective_density_of_conduction_states_at_300_K_per_cm3": 5.6e+20, "conduction_bottom_at": "Γ", "distance_to_the_next_conduction_band_eV": 0.0, "hole_mass_mₑ": 15, "hole_masses_by_direction_mₑ": {"along b": 5.9, "at 2° from the normal to the ab plane": 39, "at 2° from a": "over 50"}, "hole_density_of_states_mass_mₑ": 11, "effective_density_of_valence_states_at_300_K_per_cm3": 9.7e+20, "valence_top_at": "Γ", "distance_to_the_next_valence_band_eV": 0.0}, "ground_state": {"method": "r²SCAN+rVV10", "program": "dft", "energy_above_hull_meV_per_atom": 323, "magnetic_order": "none"}, "notes_on_the_results": {"notes": ["Holes, whose edge lies at Γ: 5.90 mₑ along b, 39.0 at 2° from the normal to the ab plane and 91 at 2° from a, with a harmonic mean of 14.6. Their density-of-states mass, with all bands and valleys, is 11.4 mₑ. At the edge's own wavevector, the next band lies 0.07 eV lower. Among the states within 0.1 eV of the edge, that vertical distance falls to zero.", "The remaining notes are on the crystal's structure and ground state.", "Its volume ends 8% smaller and its cell's a ends 7% shorter than in the measured structure from which it began. The calculation leaves out thermal and zero-point expansion."], "on_the_method": {"known_error": "We have no test on crystals of molecules or on bands as narrow as its electrons' and holes', whose masses depend strongly on the functional, and whose real carriers often hop as small polarons."}}, "run_times": {"this_property": ["r²SCAN+rVV10 single point with band energies, 6 runs (76 atoms, 12 k-points): from 7 s (bands at 1 k-point) to 96 s (bands at 320 k-points) on 16 vCPUs (Intel Xeon), summing to 6.2 min.", "BoltzTraP2, band interpolation and Boltzmann transport (76 atoms, 8 bands, 362 irreducible k-points): 3 s on 4 vCPUs (AMD EPYC).", "Together these used 99 vCPU-minutes."]}}